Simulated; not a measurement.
{"formula": "BaCu2In5", "space_group": "Immm", "property": "optical response and colour of a metal", "method": {"name": "r²SCAN", "program": "dft", "known_error": "In our tests on 21 metals, its reflectance near 633 nm missed the measured one by 4 percentage points in the median, but by 19 to 28 in copper, TiN and AuAl₂, and in an earlier test by 38 in VN."}, "notes": ["The spectrum is that of independent particles, without local fields or spin–orbit coupling. The free electrons' damping isn't calculated, but taken as 0.1 eV. The transitions between bands are smeared by 0.1 eV, and their lifetimes, which would smooth peaks and dips, are left out.", "A reflectance is a flat surface's at normal incidence, and the colour is that of its mirror reflection in daylight. They and ε are means over polarisations. The film is free-standing and has that mean ε, and the sunlight is AM1.5G. The sphere is far smaller than the wavelength, and a value for a range is a mean over photon energy.", "r²SCAN puts the filled d bands of Cu too high, so any transitions from them begin too low, in a true metal by some tenths of an eV.", "The lowest plasmon is taken as the first energy at which ε₁ rises through zero with an ε₂ under 2, or under 5 if that zero is sharp. The strongest peak of energy loss can lie far higher. Over 8 eV ε₁ often grazes zero, so the plasmon can be many eV wide, and another zero could have counted. Its energy hasn't been tested against measurement."], "values": {"unscreened_plasma_energy_of_free_electrons_eV": 4.75, "least_unscreened_plasma_energy_over_polarisations_eV": 4.14, "polarisation_of_plasmon_and_onset": "along a", "lowest_plasmon_eV": 11.03, "interband_onset_eV": null, "reflectance_percent": {"450 nm": 67, "550 nm": 71, "633 nm": 71, "650 nm": 71}, "permittivity_at_633_nm": {"ε1": -15, "ε2": 29}, "interband_ε2": {"0.5 eV": 57, "0.75 eV": 52, "1 eV": 42, "1.25 eV": 45, "1.5 eV": 43, "2 eV": 28, "3 eV": 12, "5 eV": 4.7}, "plasmonic_quality_−ε1/ε2_at_633_nm": 0.53, "colour_CIELAB": {"L*": 87, "a*": -1, "b*": 3, "C*": 3}, "sunlight_absorbed_by_an_opaque_piece_percent": 31, "daylight_through_a_10_nm_film_percent": 17, "width_of_hyperbolic_range_eV": 0.0, "absorption_of_a_small_sphere_in_water_um2_per_um3": {"400 to 700 nm": 12, "700 to 1350 nm": 3.2}, "mean_interband_ε2_from_800_to_2500_nm": 48}, "structure": {"cell": {"a": 4.473, "b": 7.797, "c": 10.886}, "sites": [["Ba", "2a", 0, 0, 0], ["Cu", "4j", 0.5, 0, 0.2615], ["In", "2d", 0.5, 0, 0.5], ["In", "8l", 0, 0.1941, 0.3448]], "relaxed_in": "r²SCAN", "starting_structure": "a calculated one from the Alexandria database"}, "ground_state": {"method": "r²SCAN", "program": "dft", "energy_above_hull_meV_per_atom": 38, "magnetic_order": "none"}, "notes_on_the_results": {"notes": ["The free electrons' plasma energy is 4.75 eV (5.5 along a, 4.1 along b and 4.5 along c). The plasmon is given for light polarised along a, where the crystal conducts best. With the transitions between bands, the lowest plasmon lies at 11.03 eV, where that polarisation's ε₁ rises through zero and ε₂, with the free electrons' part, is 0.40.", "For light polarised along a, the ε₂ of the transitions between bands is already over 1 at 0.3 eV, the lowest energy that is looked at, so no onset is given. A clear window, in which it stays under 1 just above the plasmon, is looked for only where the plasmon lies under 5 eV.", "At 633 nm, depending on the polarisation, it reflects 73% along a, 66% along b and 73% along c, a contrast of 7 points.", "The absorption of a small sphere of it in water has no strong, clear peak between 0.5 and 5 eV, but rises to 109 μm² per μm³ by 5 eV. The sphere's plasmon needs ε₁ near −3.5 and a small ε₂.", "From 0.84 eV to 1.68 eV, ε₁ is negative for one polarisation and positive for another. But to count as hyperbolic it has to be larger in size than ε₂ in both, and no such range is 0.05 eV wide. Within that stretch it comes nearest at 1.08 eV, where ε is −17 + 36i along a, 15 + 34i along b and 3.5 + 65i along c.", "The remaining notes are on the crystal's structure and ground state.", "The crystal's relaxation began in space group C2/m with 8 atoms in the primitive cell, and ended within 0.03 Å of the higher symmetry of space group Immm."]}, "run_times": {"this_property": ["r²SCAN single point with independent-particle optics (8 atoms, 324 k-points, 117 bands, k·p interpolation between the k-points): 2.7 min on 4 vCPUs (AMD EPYC)."]}}